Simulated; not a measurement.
{"material": "amorphous SiO₂/largely crystalline HfO₂ with an oxide layer of Y", "family": "dipole layers between amorphous silica and largely crystalline hafnia", "design": {"dopant": "Y", "codopant": null, "share": 50}, "added_cations_1e14_per_cm2": {"Y": 7.26}, "method": "Learned potentials made this structure. NEP89 quenched the two films, and PET-MAD relaxed them, and then, with every mass set to 25 u, melted the middle of the stack at 5000 K, held it at 3200 K for 4.5 ps, cooled it to 1400 K in 9 ps and then to 100 K, and relaxed it. r²SCAN at 500 eV (PAW, Γ point, dipole correction) then relaxed it for up to 12 steps, towards 0.12 eV/Å. Atoms tagged 0 stayed where the potentials put them, and those tagged 2 moved as one body. The undoped stacks' and crystalline oxides' values were calculated beforehand in the DFT code, with the same PAW files. A threshold shift is the vacuum step of a blank, which is the same stack with a layer of HfO₂, less this stack's.", "check_against_measurements": "This method missed its check: for six elements, differences between mean shifts were 0.32 V off, where 0.25 was allowed and predicting no change gives 0.44. That supports a large change's direction, and not its size. The other quantities are unchecked. Measured with Y alone, in other stacks: −0.14 V for 0.1 nm of its oxide, and −0.22 V for 0.7 nm (Zheng et al., IEEE Transactions on Electron Devices, 2022).", "limits": "There is no silicon channel, gate metal or fixed charge, and the layer was put at the interface by hand. The potentials have no explicit long-range electrostatics. PET-MAD's energies favour large dipoles more than r²SCAN's do, so it probably exaggerates differences between layers. The slab's free faces can set its gap. The melt's height is fixed by an assumed volume for each oxide, which the added thickness mostly repeats.", "note": "This is one small glass. Its step scatters from glass to glass by 0.6 to 1.2 V, depending on the layer, so only the mean of many is a prediction. A state's shares are as the DFT code divides it among the atoms, and another division would give other shares.", "zero_of_the_shifts": "The blank only adds HfO₂ to HfO₂, which should shift nothing, yet its vacuum step lies 0.26 ± 0.05 V from that of the stack with no layer, for an unknown cause. So the zero of these shifts is unsure by about that much, and those from the blank were mostly more negative than the measured ones.", "threshold_shift_of_all_cells_V": {"mean": -0.468, "standard_error": 0.07, "cells": 128, "mean_from_the_stack_with_no_layer": -0.203}, "r2SCAN": {"vacuum_step_hafnia_less_silica_eV": -1.496, "slab_gap_eV": 3.574, "highest_filled_state_shares": {"O": 0.96, "Si": 0.0, "Hf": 0.01, "Y": 0.03}, "lowest_empty_state_shares": {"O": 0.39, "Si": 0.0, "Hf": 0.61, "Y": 0.0}, "threshold_shift_V": -0.053, "largest_force_left_eV_per_angstrom": 0.05, "dopants": {"Y": {"effective_coordination_number": 5.51, "oxygen_bond_angstrom": 2.278, "share_of_its_oxygens_on_Si": 0.63, "share_of_its_oxygens_on_Hf": 0.43}}, "Si_O_Si_bridges": 40, "oxygens_on_one_Si": 16, "O_O_bonds": 0}, "structure_from_the_learned_potentials": {"cell_angstrom": [10.5, 10.5, 29.0], "elements": "O O Si O O O O O O O Si O O O Si Si O O Si Si O O Si Si O O Si O Si Si O Si Si Si Si Si O Si Si O Si O Si O O O O O Si O O O O O O Si O O O O O O O Si O O Si O O O O O Hf O O Hf O O O O O Hf Hf Hf O Hf O O O O Hf O O O Hf O O Hf Hf O O O O O O O Hf O O O Hf Hf Hf O O O O O O O O Hf O O O Hf Hf Hf O Hf O Hf O O Hf O O O O Hf Hf Hf O O Y O Y Y O O O O O O O Y O Y Y Y O O Y O", "tags": "01011101001011010000100101111100011100000000010100001111011111011111100021121221221111222221221111221121121221112112212122112112122221121122122111111111111111111111", "positions_angstrom": [[8.918, 8.432, 8.355], [2.797, 8.278, 14.172], [9.775, 1.052, 7.121], [7.934, 10.245, 10.04], [2.196, 4.456, 9.527], [5.67, 0.981, 11.229], [4.837, 8.443, 7.953], [4.508, 2.819, 13.653], [6.283, 1.078, 8.569], [0.777, 1.049, 6.534], [6.072, 5.891, 11.231], [5.702, 6.305, 5.525], [3.254, 5.377, 13.454], [5.188, 6.423, 9.945], [7.134, 6.383, 6.397], [1.824, 4.549, 13.496], [3.78, 4.45, 5.27], [2.109, 9.531, 5.409], [1.842, 8.138, 6.251], [5.511, 2.351, 7.923], [8.598, 0.198, 15.874], [2.535, 3.349, 7.224], [4.111, 5.93, 5.92], [8.988, 5.005, 10.181], [6.579, 3.515, 7.701], [1.808, 10.019, 12.264], [9.167, 0.856, 10.168], [9.642, 6.421, 9.799], [8.789, 1.701, 15.223], [9.252, 7.999, 9.937], [4.159, 5.885, 7.544], [8.142, 3.76, 7.423], [2.794, 3.078, 8.793], [0.237, 9.627, 11.92], [7.419, 8.042, 12.671], [4.66, 4.428, 13.442], [8.94, 2.442, 6.822], [2.239, 0.499, 6.107], [9.228, 8.556, 6.765], [8.087, 7.658, 5.995], [5.133, 6.892, 8.388], [8.111, 5.044, 6.398], [3.501, 2.99, 5.959], [4.367, 2.756, 8.992], [4.866, 2.257, 6.449], [10.111, 0.598, 11.445], [2.849, 6.98, 5.602], [1.901, 2.189, 9.919], [3.508, 9.333, 8.283], [3.264, 0.193, 7.389], [6.653, 6.576, 7.939], [2.259, 8.384, 7.82], [8.219, 8.037, 11.222], [2.07, 0.233, 14.956], [8.089, 7.358, 13.972], [2.611, 9.818, 13.78], [0.204, 7.961, 6.307], [1.89, 3.626, 12.13], [7.576, 5.278, 10.941], [6.915, 9.454, 13.343], [6.112, 7.128, 12.27], [3.963, 0.058, 13.197], [8.663, 4.085, 8.934], [6.816, 0.952, 10.12], [3.512, 9.778, 9.797], [8.038, 2.04, 10.446], [1.28, 3.693, 10.652], [5.38, 5.105, 14.722], [10.243, 8.875, 13.221], [9.102, 10.183, 6.512], [2.8, 1.732, 5.177], [9.939, 0.973, 8.741], [10.452, 7.964, 23.397], [5.255, 10.412, 20.065], [8.664, 4.702, 20.041], [6.951, 2.716, 23.399], [1.681, 5.221, 20.146], [1.704, 4.01, 23.771], [3.452, 1.241, 22.01], [3.515, 5.267, 18.138], [10.45, 9.216, 21.813], [3.452, 2.715, 23.397], [5.407, 1.077, 17.858], [0.09, 9.037, 19.715], [0.074, 10.234, 18.076], [8.746, 6.269, 17.759], [8.702, 1.571, 23.823], [3.452, 6.492, 22.011], [6.953, 6.491, 22.011], [8.7, 9.26, 23.771], [8.702, 5.379, 22.298], [8.704, 10.044, 20.044], [10.453, 6.494, 22.008], [1.701, 1.569, 23.822], [1.509, 1.207, 18.483], [0.104, 4.921, 18.029], [1.705, 10.41, 20.184], [0.051, 3.857, 19.711], [3.452, 7.965, 23.398], [5.201, 1.569, 23.823], [5.077, 7.927, 19.857], [8.79, 5.181, 16.04], [10.451, 1.242, 22.011], [5.287, 4.671, 11.96], [1.683, 2.432, 16.997], [5.202, 6.819, 23.823], [5.25, 6.582, 18.355], [6.951, 9.215, 21.815], [10.451, 3.966, 21.817], [5.583, 7.287, 16.504], [6.831, 9.074, 19.726], [8.736, 0.816, 17.96], [6.953, 7.964, 23.398], [1.846, 7.966, 19.839], [1.496, 6.552, 16.326], [5.198, 4.01, 23.772], [8.698, 4.011, 23.773], [10.21, 7.302, 18.82], [6.952, 1.242, 22.011], [4.933, 2.668, 19.404], [8.704, 6.819, 23.823], [5.202, 0.129, 22.298], [7.273, 7.327, 18.826], [10.057, 2.053, 19.025], [3.451, 3.965, 21.813], [3.489, 3.964, 19.699], [6.772, 3.752, 19.638], [1.7, 0.129, 22.296], [5.242, 5.155, 20.176], [5.201, 5.379, 22.299], [5.201, 9.259, 23.772], [8.7, 0.13, 22.298], [6.951, 3.964, 21.815], [3.423, 7.791, 17.935], [3.475, 9.182, 19.542], [1.7, 9.26, 23.769], [7.226, 1.98, 18.77], [6.762, 4.941, 17.984], [3.452, 9.214, 21.814], [10.452, 2.715, 23.399], [1.716, 6.51, 18.34], [1.701, 5.38, 22.299], [1.7, 6.819, 23.823], [6.987, 10.052, 17.941], [3.247, 1.943, 15.487], [0.061, 8.806, 10.497], [10.14, 7.274, 14.709], [3.57, 6.825, 15.453], [8.863, 7.81, 16.536], [0.517, 5.413, 13.8], [8.774, 2.503, 16.71], [5.486, 0.216, 15.851], [7.427, 2.256, 14.509], [10.104, 2.234, 14.547], [10.242, 4.116, 10.823], [3.436, 0.779, 11.19], [2.059, 3.61, 14.769], [7.08, 8.872, 15.728], [0.179, 3.853, 15.932], [5.935, 0.872, 13.652], [5.124, 2.661, 16.715], [3.429, 0.336, 18.151], [6.829, 3.977, 15.922], [1.904, 2.71, 19.772]]}, "structure_after_r2SCAN": {"cell_angstrom": [10.5, 10.5, 29.0], "elements": "O O Si O O O O O O O Si O O O Si Si O O Si Si O O Si Si O O Si O Si Si O Si Si Si Si Si O Si Si O Si O Si O O O O O Si O O O O O O Si O O O O O O O Si O O Si O O O O O Hf O O Hf O O O O O Hf Hf Hf O Hf O O O O Hf O O O Hf O O Hf Hf O O O O O O O Hf O O O Hf Hf Hf O O O O O O O O Hf O O O Hf Hf Hf O Hf O Hf O O Hf O O O O Hf Hf Hf O O Y O Y Y O O O O O O O Y O Y Y Y O O Y O", "tags": "01011101001011010000100101111100011100000000010100001111011111011111100021121221221111222221221111221121121221112112212122112112122221121122122111111111111111111111", "positions_angstrom": [[8.918, 8.432, 8.355], [3.044, 8.18, 13.943], [9.775, 1.052, 7.121], [7.937, 10.206, 10.01], [2.218, 4.433, 9.557], [5.687, 0.896, 11.191], [4.837, 8.443, 7.953], [4.644, 2.704, 13.381], [6.283, 1.078, 8.569], [0.777, 1.049, 6.534], [6.163, 5.866, 11.129], [5.702, 6.305, 5.525], [3.407, 5.264, 13.154], [5.2, 6.413, 9.925], [7.134, 6.383, 6.397], [2.011, 4.42, 13.316], [3.78, 4.45, 5.27], [2.109, 9.531, 5.409], [1.842, 8.138, 6.251], [5.511, 2.351, 7.923], [8.837, 0.028, 15.543], [2.535, 3.349, 7.224], [4.111, 5.93, 5.92], [9.086, 4.999, 10.144], [6.579, 3.515, 7.701], [1.892, 9.991, 12.219], [9.171, 0.804, 10.162], [9.805, 6.37, 9.706], [9.036, 1.526, 14.891], [9.388, 7.938, 9.86], [4.159, 5.885, 7.544], [8.142, 3.76, 7.423], [2.794, 3.078, 8.793], [0.342, 9.551, 11.84], [7.548, 7.937, 12.53], [4.8, 4.304, 13.209], [8.94, 2.442, 6.822], [2.239, 0.499, 6.107], [9.228, 8.556, 6.765], [8.087, 7.658, 5.995], [5.133, 6.892, 8.388], [8.111, 5.044, 6.398], [3.501, 2.99, 5.959], [4.367, 2.756, 8.992], [4.866, 2.257, 6.449], [10.133, 0.496, 11.416], [2.849, 6.98, 5.602], [1.86, 2.133, 9.812], [3.508, 9.333, 8.283], [3.264, 0.193, 7.389], [6.653, 6.576, 7.939], [2.259, 8.384, 7.82], [8.335, 7.977, 11.101], [2.146, 0.006, 14.985], [8.226, 7.207, 13.793], [2.694, 9.719, 13.72], [0.204, 7.961, 6.307], [1.983, 3.375, 12.038], [7.701, 5.342, 10.901], [7.092, 9.356, 13.186], [6.188, 7.088, 12.179], [3.972, 0.159, 13.237], [8.663, 4.085, 8.934], [6.838, 0.916, 10.096], [3.517, 9.817, 9.788], [8.056, 1.996, 10.46], [1.291, 3.589, 10.609], [5.514, 4.963, 14.495], [10.384, 8.725, 13.105], [9.102, 10.183, 6.512], [2.8, 1.732, 5.177], [9.939, 0.973, 8.741], [10.718, 7.705, 23.034], [5.517, 10.182, 19.71], [8.924, 4.472, 19.676], [7.217, 2.457, 23.037], [1.943, 4.972, 19.796], [1.97, 3.75, 23.409], [3.717, 0.982, 21.647], [3.755, 5.055, 17.796], [10.716, 8.956, 21.451], [3.717, 2.455, 23.035], [5.662, 0.855, 17.529], [0.336, 8.814, 19.362], [0.314, 9.99, 17.718], [8.978, 6.028, 17.505], [8.968, 1.311, 23.461], [3.717, 6.232, 21.649], [7.218, 6.232, 21.649], [8.966, 9.0, 23.409], [8.968, 5.119, 21.936], [8.963, 9.822, 19.709], [10.718, 6.234, 21.645], [1.966, 1.309, 23.459], [1.759, 0.953, 18.105], [0.348, 4.697, 17.708], [1.951, 10.173, 19.824], [0.324, 3.597, 19.361], [3.718, 7.706, 23.036], [5.467, 1.309, 23.46], [5.313, 7.713, 19.504], [9.023, 5.022, 15.732], [10.717, 0.983, 21.648], [5.46, 4.556, 11.756], [1.898, 2.275, 16.718], [5.468, 6.559, 23.461], [5.495, 6.346, 18.044], [7.216, 8.955, 21.452], [10.716, 3.706, 21.454], [5.846, 7.092, 16.23], [7.089, 8.843, 19.384], [8.997, 0.602, 17.612], [7.219, 7.704, 23.036], [2.103, 7.743, 19.485], [1.678, 6.419, 16.035], [5.463, 3.75, 23.409], [8.964, 3.752, 23.411], [10.449, 7.051, 18.553], [7.218, 0.982, 21.649], [5.187, 2.453, 19.029], [8.97, 6.559, 23.461], [5.467, -0.131, 21.936], [7.513, 7.066, 18.567], [10.311, 1.809, 18.683], [3.717, 3.706, 21.451], [3.73, 3.722, 19.339], [7.026, 3.518, 19.289], [1.966, -0.13, 21.934], [5.493, 4.913, 19.823], [5.467, 5.12, 21.936], [5.467, 9.0, 23.409], [8.966, -0.129, 21.936], [7.217, 3.704, 21.453], [3.661, 7.574, 17.568], [3.721, 8.958, 19.173], [1.965, 9.0, 23.407], [7.482, 1.764, 18.415], [7.011, 4.711, 17.648], [3.718, 8.954, 21.452], [10.718, 2.456, 23.037], [1.944, 6.287, 18.025], [1.966, 5.12, 21.936], [1.966, 6.559, 23.461], [7.266, 9.826, 17.622], [3.434, 1.774, 15.196], [0.193, 8.756, 10.401], [10.298, 7.061, 14.529], [3.787, 6.706, 15.23], [9.082, 7.61, 16.338], [0.674, 5.232, 13.576], [9.029, 2.321, 16.379], [5.73, -0.037, 15.619], [7.661, 2.096, 14.202], [10.352, 2.057, 14.21], [10.281, 4.062, 10.815], [3.46, 0.838, 11.185], [2.329, 3.556, 14.618], [7.31, 8.68, 15.492], [0.373, 3.663, 15.648], [6.092, 0.734, 13.506], [5.368, 2.427, 16.343], [3.684, 0.125, 17.819], [7.05, 3.816, 15.579], [2.166, 2.453, 19.42]]}, "run_times": ["melt and quench of 2 cells with the learned potential PET-MAD, 64 runs (164 atoms): 2,638 to 8,267 s each on 4 vCPUs (AMD EPYC, Intel Xeon).", "r²SCAN relaxation, 128 runs (164 atoms): 107 to 719 s each on 16 vCPUs (AMD EPYC, Intel Xeon).", "HSE06 single point, 4 runs (164 atoms): 399 to 619 s each on 16 vCPUs (AMD EPYC, Intel Xeon)."]}